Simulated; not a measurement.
{"film": "amorphous Zr₂Al₂O₇", "guest": "In", "charge": "+3", "method": "Plane-wave PAW DFT in our DFT code, at Γ, in fixed periodic cells with one added atom of the guest. Many starts were proposed by a learned potential, and r²SCAN found every structure here, with a cutoff of 330 eV, coarse grids and a held total spin. Energies are single points at those structures, with a free spin and the program's search for lower electronic states, in r²SCAN, r²SCAN+rVV10 and PBEsol at 570 eV, and in HSE06 and DD-PBE0 at 510 eV. (The cutoffs are smooth, and the program's warnings quote their upper ends, 10% higher.) Another method may prefer another site, spin or path than r²SCAN's. DD-PBE0 is PBE0 with 1/ε∞ of exact exchange, here 0.26. A full shell with a wide gap was tested for a magnetic state only in r²SCAN. There is no spin–orbit coupling, and no thermal or zero-point term. A cell's highest filled and lowest empty Kohn–Sham levels are given where they lie at the guest, shifted for its images, which can put them outside the gap.", "cells": "The film is modelled by 6 periodic cells, with no surface, which were chosen from 8 for a low energy and a wide gap. First the learned potential PET-MAD-S 1.6 quenched them from the melt at a median rate of about 60 K/ps, with springs to keep hot anions from pairing. r²SCAN, in an earlier build of our DFT code, then aged each by keeping whichever of over 100 local disturbances lowered it, and r²SCAN+rVV10 relaxed it to zero stress. This record uses 2 of them.", "check_against_measurements": "This film and charge haven't been checked. In the method's main check, which it missed, singly charged ions' barriers in SiO₂ and As₂Se₃ were about a quarter too low. Six looser comparisons were from 56% too low to 31% too high, and four disputed or doubtful measurements were missed by factors of 2 to 9.", "known_errors": "Cells' barriers scatter by a median 21% of their mean. A missed chain leaves a barrier too high, and a missed site too low. Searched twice as hard from another seed, 11 barriers under 2.8 eV moved by a mean of 7% (37% at worst). Higher ones are usually too high: 11 moved by a mean of 12% (39% at worst), mostly downwards. The RPA, at r²SCAN's structures, differed from 113 full shells' barriers by a mean of 4%, and VASP's r²SCAN from 14 barriers by 1%. In cells four times as large, 9 barriers at charge +1 moved by a mean of 1.4%, and 3 other saddles weren't found again. Real films have rarer and deeper traps, and other defects, than a few small cells do.", "film_alone": {"atoms_in_a_cell": {"Al": 20, "O": 70, "Zr": 20}, "density_g_per_cm3": 4.74, "r²SCAN_permittivity_at_Γ_as_a_median_of_three_cells": {"static": 15.85, "optical": 3.91}, "gap_at_Γ_eV": {"r²SCAN": 4.27, "r²SCAN+rVV10": 4.26, "PBEsol": 3.74, "HSE06": 5.4, "DD-PBE0": 6.26}}, "definitions": "A cell's barrier is the highest top on the lowest chain of hops found that takes the guest from its lowest site to a site at least 10 Å away, and counts from the lowest site. The search, in r²SCAN, pulled the guest from the low sites in many directions, ran elastic bands between some of them, converged the saddles that mattered, and relaxed to both sides of each. The other methods were run only at the first site and r²SCAN's one or two highest tops, so they can miss their own highest. It's that atom's own barrier, with no field and no other defect. The charge is the whole cell's, and the barrier has no correction for its images. The film's strain energy is that of its atoms as they stand, with the guest taken away, over the untouched film. Its lasting change compares the last site with the first, each emptied and relaxed. Two of the film's atoms count as bonded up to 0.33 Å over their covalent radii's sum, unless both are Si, Ge, B or P and they share two or more N, O or C neighbours. A bond is listed as broken or made only if their distance also changes by over 0.5 Å, and a metal's contacts with metals, Si or Ge aren't listed.", "this_charge's_mean_energy_over_the_stablest_at_mid-gap_eV": {"r²SCAN": 0.0, "HSE06": 0.0}, "methods_spread_percent_of_r²SCAN's": 9, "methods_agree_on_the_cells'_order": true, "rates": {"about": "log₁₀ of the rate a second of such a move, from each method's mean barrier, with an assumed prefactor of 10¹³ a second, no field, and the film and the charge unchanged. An error of 0.2 eV is 1.5 powers of ten at 400 °C.", "100 °C": {"r²SCAN": -41.3, "r²SCAN+rVV10": -41.7, "PBEsol": -36.7, "HSE06": -39.3, "DD-PBE0": -39.5, "r²SCAN's_slowest_and_fastest_cells": [-45.8, -36.9]}, "400 °C": {"r²SCAN": -17.1, "r²SCAN+rVV10": -17.3, "PBEsol": -14.6, "HSE06": -16.0, "DD-PBE0": -16.1, "r²SCAN's_slowest_and_fastest_cells": [-19.6, -14.7]}}, "by_cell": {"cell 1": {"search": "9 paths that a learned potential proposed, 680 pulls and 45 bands met 348 sites and 82 converged saddles, in 38,908 force calls, of which the last 4,579 gained little or nothing. It had gone on from a lower site that was found after it first ended.", "r²SCAN": {"lowest_site": {"film's_bonds_changed": {"broken": {"Al–O": 11, "Zr–O": 16}, "made": {"Al–O": 13, "Zr–O": 17}}, "neighbours_Å": "O 2.08, O 2.13, O 2.15, O 2.17, O 2.23, O 2.35", "guest's_Bader_charge_e": 1.98, "cell's_moment_μB": 0, "film's_strain_energy_eV": 4.77, "atoms_within_3.6_Å_of_the_guest_xyz": "O -1.39 1.37 0.72; O -1.02 -1.22 1.42; O 1.79 -0.01 -1.20; O 1.37 0.06 1.67; O -0.62 0.67 -2.03; O -0.01 -2.08 -1.09; O -2.78 -0.88 -0.52; Al 1.14 1.02 -2.59; Al 1.45 -1.67 -2.04; Al -1.83 -2.13 -1.43; Zr -2.75 0.11 1.61; Zr 0.06 -0.57 3.19; Al -0.88 3.03 1.10; Al -1.36 2.34 -2.19; Zr 3.56 -0.47 -0.01"}, "highest_top": {"distance_from_the_lowest_site_Å": 7.7, "film's_bonds_changed_since_then": {"broken": {"Al–O": 6, "Zr–O": 7}, "made": {"Al–O": 6, "Zr–O": 12}}, "neighbours_Å": "O 1.97, O 2.01, O 2.09, O 2.29, O 2.50", "guest's_Bader_charge_e": 1.9, "cell's_moment_μB": 0, "film's_strain_energy_eV": 5.62, "atoms_within_3.6_Å_of_the_guest_xyz": "O 1.40 0.79 1.13; O -0.84 -1.82 -0.15; O -1.77 0.74 -0.83; O 1.63 0.87 -1.35; O -0.04 -0.52 -2.45; O 0.11 2.75 -0.07; O 1.91 -2.09 -0.40; Zr 0.04 1.99 -2.09; O -1.29 -1.08 2.39; Zr 0.11 -2.50 1.67; Al 2.63 1.54 0.02; O -1.77 1.76 1.80; Zr 2.02 -1.13 -2.17; Zr -2.27 -1.08 -1.94; Al -2.91 1.51 0.39; Al -0.49 2.91 1.61"}, "hops": [{"top_eV": 3.31, "top_is": "the highest point of a pull or a band, as no saddle converged", "neighbours_at_the_top_Å": "O 2.08, O 2.10, O 2.10, O 2.14, O 2.25, O 2.47", "next_site_eV": 0.15, "neighbours_there_Å": "O 2.07, O 2.13, O 2.16, O 2.17, O 2.32, O 2.38", "guest_moves_Å": 0.1, "film's_largest_move_Å": 0.5}, {"top_eV": 3.52, "neighbours_at_the_top_Å": "O 2.00, O 2.01, O 2.02, O 2.16", "next_site_eV": 2.64, "neighbours_there_Å": "O 2.02, O 2.11, O 2.14, O 2.19, O 2.23, O 2.53", "guest_moves_Å": 4.2, "film's_largest_move_Å": 2.6, "lesser_sites_passed": 4}, {"top_eV": 3.42, "neighbours_at_the_top_Å": "O 1.97, O 2.04, O 2.08, O 2.24, O 2.45", "next_site_eV": 1.6, "neighbours_there_Å": "O 2.01, O 2.15, O 2.17, O 2.17, O 2.25, O 2.26, O 2.61", "guest_moves_Å": 4.2, "film's_largest_move_Å": 2.6, "lesser_sites_passed": 4}, {"top_eV": 4.35, "neighbours_at_the_top_Å": "O 1.97, O 2.01, O 2.09, O 2.29, O 2.50", "next_site_eV": 2.78, "neighbours_there_Å": "O 2.04, O 2.07, O 2.10, O 2.21, O 2.23, O 2.59", "guest_moves_Å": 4.0, "film's_largest_move_Å": 1.1, "lesser_sites_passed": 2}, {"top_eV": 3.74, "neighbours_at_the_top_Å": "O 2.04, O 2.04, O 2.07, O 2.27, O 2.27, O 2.52, Al 2.61", "next_site_eV": 2.56, "neighbours_there_Å": "O 2.01, O 2.06, O 2.10, O 2.12, O 2.21, O 2.43", "guest_moves_Å": 5.6, "film's_largest_move_Å": 0.9, "lesser_sites_passed": 4}, {"top_eV": 3.94, "neighbours_at_the_top_Å": "O 1.99, O 2.02, O 2.08, O 2.08, O 2.48, O 2.56, O 2.66", "next_site_eV": 2.81, "neighbours_there_Å": "O 2.06, O 2.08, O 2.09, O 2.12, O 2.24", "guest_moves_Å": 2.9, "film's_largest_move_Å": 0.7}], "film's_bonds_changed_at_the_end": {"broken": {"Al–O": 5, "Zr–O": 5}, "made": {"Al–O": 6, "Zr–O": 8}}, "lasting_change_in_the_film_eV": -1.41}}, "cell 2": {"search": "13 paths that a learned potential proposed, 174 pulls and 14 bands met 122 sites and 44 converged saddles, in 10,673 force calls, of which the last 4,977 gained little or nothing.", "r²SCAN": {"lowest_site": {"film's_bonds_changed": {"broken": {"Zr–O": 3}, "made": {"Al–O": 1, "Zr–O": 4}}, "neighbours_Å": "O 2.07, O 2.08, O 2.10, O 2.13, O 2.33", "guest's_Bader_charge_e": 1.94, "cell's_moment_μB": 0, "film's_strain_energy_eV": 4.38, "atoms_within_3.6_Å_of_the_guest_xyz": "O -1.79 -1.05 0.02; O 0.58 1.90 -0.61; O 1.35 -1.59 0.29; O -0.77 1.19 1.58; O -0.12 0.28 -2.31; Al -0.14 2.77 0.98; O -2.60 1.24 -1.27; O -0.25 -1.23 2.92; Zr 1.32 -2.26 -1.80; Al -3.19 0.08 -0.08; O 2.47 -0.53 -2.04; Al 1.55 0.94 -2.73; Zr -1.05 2.37 -2.07; O 3.12 1.20 0.43; Al 2.96 -1.32 1.17; O -0.53 -2.14 -2.65; Zr -1.90 0.07 2.92; O 2.52 -0.34 2.51"}, "highest_top": {"distance_from_the_lowest_site_Å": 6.4, "film's_bonds_changed_since_then": {"broken": {"Al–O": 4, "Zr–O": 4}, "made": {"Al–O": 3, "Zr–O": 4}}, "neighbours_Å": "O 1.98, O 1.99, O 2.09, O 2.20, O 2.34", "guest's_Bader_charge_e": 1.94, "cell's_moment_μB": 0, "film's_strain_energy_eV": 8.45, "atoms_within_3.6_Å_of_the_guest_xyz": "O -1.25 1.21 -0.95; O -0.02 -1.06 1.68; O 1.42 0.29 -1.50; O 1.31 1.24 1.25; O -0.58 -2.10 -0.83; Al -0.99 -0.10 2.78; Al 2.52 -1.56 -0.67; O -1.37 1.55 2.26; O 1.63 -2.60 0.45; Zr 2.71 1.75 -0.16; Zr 0.07 2.04 -2.51; O 1.23 2.91 -1.05; Al 1.34 -2.06 2.27; Al -2.59 2.12 -0.29; O 3.46 -0.30 -0.05; O -2.39 -1.33 2.26; O -3.46 -0.85 0.02"}, "hops": [{"top_eV": 2.93, "neighbours_at_the_top_Å": "O 2.00, O 2.10, O 2.14, O 2.17, O 2.67", "next_site_eV": 0.21, "neighbours_there_Å": "O 2.12, O 2.14, O 2.14, O 2.16, O 2.18, O 2.46", "guest_moves_Å": 3.2, "film's_largest_move_Å": 3.2, "lesser_sites_passed": 8}, {"top_eV": 3.7, "neighbours_at_the_top_Å": "O 1.98, O 1.99, O 2.09, O 2.20, O 2.34", "next_site_eV": 2.44, "neighbours_there_Å": "O 2.01, O 2.05, O 2.06, O 2.20, O 2.25", "guest_moves_Å": 3.8, "film's_largest_move_Å": 1.9, "lesser_sites_passed": 2}, {"top_eV": 2.63, "neighbours_at_the_top_Å": "O 2.00, O 2.02, O 2.07, O 2.12, O 2.53", "next_site_eV": 0.67, "neighbours_there_Å": "O 1.99, O 2.10, O 2.12, O 2.12, O 2.23, O 2.67", "guest_moves_Å": 0.9, "film's_largest_move_Å": 1.8}, {"top_eV": 1.87, "neighbours_at_the_top_Å": "O 1.97, O 2.08, O 2.10, O 2.16, O 2.27", "next_site_eV": 1.1, "neighbours_there_Å": "O 2.00, O 2.15, O 2.16, O 2.17, O 2.19, O 2.26", "guest_moves_Å": 1.3, "film's_largest_move_Å": 1.6}, {"top_eV": 2.59, "neighbours_at_the_top_Å": "O 1.99, O 2.09, O 2.10, O 2.18, O 2.29", "next_site_eV": 2.17, "neighbours_there_Å": "O 2.05, O 2.06, O 2.07, O 2.12, O 2.13, O 2.67", "guest_moves_Å": 2.7, "film's_largest_move_Å": 0.4}], "film's_bonds_changed_at_the_end": {"broken": {"Al–O": 3, "Zr–O": 5}, "made": {"Al–O": 2, "Zr–O": 6}}, "lasting_change_in_the_film_eV": -0.04}}}, "run_times": ["further relaxations at one charge, in r²SCAN at the searches' cutoff, in our DFT code, 2 runs (111 atoms): 1,371 to 2,224 s each on 8 vCPUs (AMD EPYC, Intel Xeon).", "a stretch of the search for hops, in r²SCAN at the searches' cutoff, in our DFT code, 8 runs (111 atoms): 154 to 7,773 s each on 16 vCPUs (AMD EPYC, AMD EPYC 9755, Intel Xeon).", "searches for saddles and their ends with a learned potential, and not DFT, 6 runs (111 atoms): 715 to 795 s each on one shared H100.", "saddles from proposed paths, in r²SCAN at the searches' cutoff, in our DFT code, 2 runs (111 atoms): 2,317 to 11,649 s each on 8 vCPUs (AMD EPYC, Intel Xeon).", "relaxations of the film with the guest taken out, in r²SCAN at the searches' cutoff, in our DFT code, 3 runs (110 atoms): 353 to 491 s each on 4 vCPUs (AMD EPYC 9755).", "single points in r²SCAN, with the search for lower states, in our DFT code, 9 runs (110 to 111 atoms): 67 to 705 s each on 8 vCPUs (AMD EPYC 9755, Intel Xeon).", "a stretch of the search for hops, in r²SCAN at the searches' cutoff, in our DFT code, 4 runs (111 atoms): 315 to 876 s each on one H100.", "saddles from proposed paths, in r²SCAN at the searches' cutoff, in our DFT code (111 atoms): 117 s on one H100.", "bands that could complete a lower chain, in r²SCAN at the searches' cutoff, in our DFT code, 3 runs (111 atoms): 36 to 60 s each on one H100.", "single points in r²SCAN, then r²SCAN+rVV10, then PBEsol, with the search for lower states, in our DFT code, 4 runs (111 atoms): 100 to 218 s each on 8 vCPUs (AMD EPYC 9755, Intel Xeon).", "single points in HSE06, then DD-PBE0, with the search for lower states, in our DFT code, 4 runs (111 atoms): 16 to 17 s each on one H100."]}